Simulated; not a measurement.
{"formula": "AgNiF2", "space_group": "R-3m", "property": "magnetic ground state among collinear orders", "method": {"name": "r²SCAN+U+rVV10 (U = 2.4 eV on Ni)", "program": "dft", "known_error": "On oxides and halides with a U in our tests, it told rightly whether a magnet has a net moment or is an antiferromagnet in 158 of 184, missed measured ordered moments by 0.3 μB on average, and gave an order to 10 of 11 that really have none. Its competing phases and elements may have used any of our builds. Put on one zero, their energies agreed within 0.13 meV per atom in nine of ten, but about one magnetic run in fifty ended in another state."}, "notes": ["The moments are spins alone, and a site's is that within a sphere whose radius is about 0.4 of its atom's shortest bond.", "Moments that are too large can reverse the polarisation's sign, as they do in iron."], "caution": "Some of these results are doubtful; see the notes after them.", "structure": {"cell": {"a": 2.943, "c": 24.058}, "sites": [["Ag", "3a", 0, 0, 0], ["Ni", "3b", 0, 0, 0.5], ["F", "6c", 0, 0, 0.1236]], "relaxed_in": "r²SCAN+U+rVV10 (U = 2.4 eV on Ni)", "starting_structure": "a calculated one from the Alexandria database"}, "values": {"magnetic_order": "ferromagnetic", "kind_of_order_is_decided_in_this_method": false, "net_moment_μB_per_formula_unit": 2.0, "magnetisation_T": 0.39, "site_moments_μB": {"Ni": 1.73, "F": 0.1}, "spin_polarisation_at_fermi_level_percent": -7, "list_of_orders": [{"order": "parallel spins", "energy_meV_per_magnetic_atom": 0}, {"order": "spins opposed in none of the Ni–Ni pairs at 2.94 Å and all at 8.18 Å", "energy_meV_per_magnetic_atom": 0.4}, {"order": "spins opposed in 1/3 of the Ni–Ni pairs at 2.94 Å and 1/6 at 8.18 Å", "energy_meV_per_magnetic_atom": 3.2}, {"order": "spins opposed in 2/3 of the Ni–Ni pairs at 2.94 Å and 1/3 at 8.18 Å", "energy_meV_per_magnetic_atom": 6.6}]}, "ground_state": {"method": "r²SCAN+U+rVV10", "program": "dft", "energy_above_hull_meV_per_atom": 293}, "notes_on_the_results": {"notes": ["By their coarse meshes of k-points, the list's energies can be several meV off.", "The polarisation is averaged over about 0.1 eV, and is negative since it favours the minority spin.", "The magnetic order is undecided, since the lowest states are too close to rank with confidence. One of them has opposed spins and no net moment, and the values are for another.", "No state is clearly lower than this one, of those found from 12 collinear starts. The list's distances and energies, per Ni, are from rougher runs with fewer k-points, on the structure relaxed from parallel spins. With the two compared states relaxed and with the full k-points, the best other state lies 0.3 meV per Ni lower. That is so slight that parallel spins are shown by convention. The list leaves out further states, from +9.4 up.", "The electrons with a U may settle in several states, and this is the lowest that a search found in this cell.", "The crystal comes out as a metal with its U, which suits insulators: a U favours moments, and an order of charges or orbitals that would open a gap can be missed."]}}